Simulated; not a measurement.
{"formula": "MgZn", "space_group": "Cmmm", "property": "Bader charges", "method": {"name": "r²SCAN, with Bader's analysis of the density", "program": "our DFT code", "known_error": "In our tests on over 100 crystals, our DFT code's and VASP's mean charges of an element differed by 0.01 e in the median, and by about 0.3 e at most, in perchlorates, where our DFT code's match a calculation with all the electrons."}, "notes": ["A Bader charge is not an oxidation state: in a salt it's usually smaller, and in an alloy it also counts how the atoms share the space.", "Our own script averages the atoms' charges, and gives any maximum of the density on a bond between two like atoms of a non-metal or metalloid to those atoms.", "Electrons between the atoms, as in an electride, count as an atom's unless the density has a maximum there."], "structure": {"cell": {"a": 6.447, "b": 7.063, "c": 3.061}, "sites": [["Mg", "4i", 0, 0.2163, 0], ["Zn", "4h", 0.295, 0, 0.5]], "relaxed_in": "r²SCAN", "starting_structure": "a calculated one from the Alexandria database"}, "values": {"mean_charges_e": {"Mg": 1.52, "Zn": -1.52}, "mean_basin_volumes_Å3": {"Mg": 6.6, "Zn": 28.3}}, "ground_state": {"method": "r²SCAN", "program": "our DFT code", "energy_above_hull_meV_per_atom": 44, "magnetic_order": "none"}, "notes_on_the_results": {"notes": ["The remaining notes are on the crystal's structure and ground state.", "Another structure of this formula, one built by analogy with a form of MgCo, in space group Fd-3m, lies 42 meV per atom below the crystal."]}, "run_times": {"this_property": ["Our DFT code, r²SCAN single point with Bader charges (4 atoms, 3,136 k-points): 32 s on 4 vCPUs (Intel Xeon)."]}}